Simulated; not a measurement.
{"material": "amorphous Mg₀.₆B₀.₄O₁.₂ on GaN", "family": "amorphous insulators on GaN and silicon carbide", "design": {"channel": "GaN", "host": "Mg", "guest": "B", "share": 0.4, "nitrogen": 0}, "what": "one cell of amorphous Mg₀.₆B₀.₄O₁.₂", "formula": "Mg36B24O72", "method": "Quenched from the melt with the learned potential PET-MAD, which also gave the vibrations, and relaxed with its cell in r²SCAN (our DFT code). The gap with vibrations is from one snapshot, so its difference from the gap at rest is noisy. A gap is at Γ. It passes over one filled level for every 20 anions, and up to as many empty ones that are spread over fewer than ten atoms. The optical permittivity is from r²SCAN in VASP.", "check_against_measurements": {"summary": "Barriers for holes were compared with 18 photoemission values from three groups, mostly of simple oxides on GaN. A change of insulator within one group's values was 0.63 eV off, against 1.03 eV for predicting no change, but among the metal oxides alone it was hardly better than predicting no change. Barriers for electrons failed the same check (1.6 eV off, no better than no change), and oxynitrides, the interface's own dipole and the other properties are unchecked.", "properties": {"barrier for holes": {"bar": "missed, with an error in a change of 0.63 eV, where 0.5 was allowed and predicting no change gives 1.03", "least_change_taken_as_resolved": "0.65 eV"}}, "failed": {"barrier for electrons": "an error in a change of 1.63 eV, against a bar of 0.50 and 1.60 for predicting no change"}}, "known_limit": "Against 12 measured cases on GaN and SiC, ten of this method's conduction edges were within about 0.8 eV, as often high as low. MgO's was about 3 eV too low, and that of an oxide of Al and Ti 1.5 eV too high. So a change in the barrier for electrons between insulators was no better than predicting none.", "caveats": ["By our own rule, a cell is partly crystallised if its cations' strongest Bragg peak is over half a perfect crystal's. Glassy ones have 0.15 to 0.4 of it, and some lie between.", "The hybrid's gaps of these glasses can miss those of real films by about 2 eV either way. Silica's is 9.9 eV against a measured 8.9 (Afanas'ev and Stesmans, 2000), and MgO's barriers on GaN are 2.3 eV for holes and 0.1 for electrons, against a measured 1.2 and 2.8 (Supardan and colleagues, 2019)."], "quench_ps": 15.0, "partly_crystallised": false, "density_g_cm3": 2.412, "optical_permittivity_zz": 2.393, "gap_ev": {"r2scan": 4.393, "hse06": 5.46, "dielectric_dependent_pbe0": 7.823, "dielectric_dependent_pbe0_with_vibrations": 7.484}, "cations": {"B": {"anions_around": 3.042, "median_bond_angstrom": 1.378}, "Mg": {"anions_around": 4.722, "median_bond_angstrom": 2.025}}, "largest_force_left_ev_angstrom": 0.024, "structure_from_learned_potential": {"lattice_angstrom": [[11.634, 0.0, 0.0], [0.0, 11.634, 0.0], [0.0, 0.0, 11.634]], "sites_fractional": [["B", 0.8739, 0.5776, 0.3873], ["B", 0.4974, 0.1989, 0.6059], ["Mg", 0.214, 0.8369, 0.3248], ["O", 0.6492, 0.3742, 0.4119], ["O", 0.113, 0.2447, 0.1448], ["B", 0.2586, 0.882, 0.9824], ["Mg", 0.6686, 0.3073, 0.7191], ["B", 0.4445, 0.7045, 0.6861], ["Mg", 0.5328, 0.9357, 0.4348], ["O", 0.22, 0.9166, 0.6487], ["O", 0.9952, 0.2826, 0.6767], ["B", 0.5991, 0.4771, 0.3886], ["O", 0.8156, 0.8135, 0.6265], ["O", 0.31, 0.3907, 0.6555], ["O", 0.5661, 0.4368, 0.708], ["O", 0.1919, 0.3091, 0.5069], ["O", 0.4797, 0.7614, 0.1847], ["O", 0.6899, 0.176, 0.8225], ["Mg", 0.7353, 0.9139, 0.0411], ["Mg", 0.9328, 0.3298, 0.8273], ["B", 0.9092, 0.7744, 0.9865], ["O", 0.225, 0.154, 0.7604], ["Mg", 0.9046, 0.683, 0.5645], ["O", 0.1383, 0.6916, 0.8304], ["O", 0.7903, 0.0098, 0.8954], ["B", 0.491, 0.5414, 0.214], ["Mg", 0.3027, 0.6588, 0.1296], ["O", 0.2921, 0.941, 0.8846], ["O", 0.6461, 0.7604, 0.0645], ["Mg", 0.1415, 0.9805, 0.7907], ["O", 0.5536, 0.9245, 0.7739], ["Mg", 0.4368, 0.0116, 0.1762], ["O", 0.6167, 0.1999, 0.5969], ["B", 0.4481, 0.8087, 0.2894], ["Mg", 0.2974, 0.4162, 0.3018], ["Mg", 0.8508, 0.8731, 0.7823], ["Mg", 0.1306, 0.1995, 0.6224], ["Mg", 0.8719, 0.0789, 0.266], ["O", 0.9339, 0.2541, 0.2507], ["O", 0.6824, 0.8791, 0.486], ["B", 0.0342, 0.946, 0.383], ["B", 0.9287, 0.3145, 0.5848], ["O", 0.1039, 0.1049, 0.9156], ["O", 0.8943, 0.4284, 0.5703], ["Mg", 0.081, 0.5891, 0.9531], ["B", 0.0661, 0.7582, 0.7639], ["O", 0.5543, 0.0496, 0.3019], ["O", 0.3312, 0.3415, 0.1202], ["O", 0.179, 0.9244, 0.0568], ["Mg", 0.4472, 0.8648, 0.895], ["Mg", 0.2912, 0.6617, 0.8783], ["Mg", 0.1698, 0.0932, 0.0789], ["O", 0.4217, 0.7228, 0.7985], ["B", 0.1512, 0.9895, 0.5687], ["Mg", 0.9479, 0.0472, 0.9775], ["B", 0.1753, 0.1866, 0.8657], ["O", 0.9797, 0.629, 0.4104], ["B", 0.27, 0.3874, 0.5454], ["O", 0.983, 0.0935, 0.1359], ["O", 0.7819, 0.6312, 0.4375], ["Mg", 0.3437, 0.2996, 0.7896], ["O", 0.3867, 0.5629, 0.2649], ["O", 0.5883, 0.5076, 0.2714], ["B", 0.0094, 0.2027, 0.1754], ["O", 0.828, 0.5867, 0.682], ["O", 0.7677, 0.0068, 0.6295], ["Mg", 0.3911, 0.4502, 0.014], ["O", 0.3338, 0.1315, 0.1245], ["O", 0.0549, 0.0432, 0.6287], ["B", 0.783, 0.1305, 0.8753], ["B", 0.5465, 0.4685, 0.8214], ["O", 0.9991, 0.4531, 0.0754], ["Mg", 0.6401, 0.7047, 0.4806], ["B", 0.9122, 0.4854, 0.003], ["O", 0.4972, 0.5474, 0.0968], ["O", 0.3194, 0.7798, 0.0017], ["O", 0.247, 0.5444, 0.001], ["Mg", 0.3835, 0.6252, 0.4372], ["O", 0.0671, 0.9141, 0.2773], ["O", 0.2058, 0.2901, 0.9095], ["O", 0.8897, 0.238, 0.5057], ["O", 0.0456, 0.725, 0.653], ["Mg", 0.1278, 0.6157, 0.3306], ["O", 0.0211, 0.8611, 0.8074], ["O", 0.3454, 0.2488, 0.2933], ["O", 0.3277, 0.4562, 0.4664], ["O", 0.4425, 0.2101, 0.5038], ["O", 0.2304, 0.0792, 0.5298], ["O", 0.1506, 0.4671, 0.253], ["Mg", 0.3392, 0.046, 0.6625], ["Mg", 0.6288, 0.0669, 0.7132], ["O", 0.8031, 0.5182, 0.0226], ["O", 0.8307, 0.7482, 0.9012], ["Mg", 0.1809, 0.7686, 0.5689], ["Mg", 0.5919, 0.218, 0.4215], ["Mg", 0.906, 0.0763, 0.5553], ["O", 0.5486, 0.5479, 0.4688], ["O", 0.7242, 0.1556, 0.3317], ["O", 0.4489, 0.1759, 0.7101], ["Mg", 0.6521, 0.5858, 0.0409], ["Mg", 0.167, 0.392, 0.0793], ["O", 0.8003, 0.3977, 0.7478], ["O", 0.9906, 0.7037, 0.0295], ["O", 0.5197, 0.9177, 0.0544], ["O", 0.906, 0.8827, 0.0429], ["O", 0.1146, 0.9142, 0.4702], ["Mg", 0.9941, 0.4178, 0.2391], ["O", 0.2372, 0.7051, 0.4299], ["Mg", 0.4499, 0.4773, 0.5984], ["Mg", 0.8125, 0.3218, 0.3725], ["O", 0.9525, 0.4911, 0.8878], ["B", 0.839, 0.4741, 0.6655], ["B", 0.5237, 0.8866, 0.6674], ["O", 0.6188, 0.5415, 0.8778], ["O", 0.3733, 0.9002, 0.292], ["Mg", 0.2923, 0.1938, 0.4354], ["O", 0.7273, 0.0134, 0.1864], ["O", 0.4809, 0.9667, 0.5916], ["B", 0.6676, 0.0711, 0.2688], ["O", 0.8769, 0.1922, 0.9087], ["B", 0.755, 0.899, 0.5758], ["B", 0.3367, 0.238, 0.1769], ["Mg", 0.0615, 0.8228, 0.1328], ["O", 0.451, 0.414, 0.8695], ["O", 0.8676, 0.4762, 0.3263], ["B", 0.5493, 0.8118, 0.1002], ["O", 0.9374, 0.007, 0.405], ["O", 0.1742, 0.7218, 0.2075], ["O", 0.5333, 0.7713, 0.6339], ["O", 0.4959, 0.7702, 0.3883], ["O", 0.3856, 0.6336, 0.6173], ["Mg", 0.7932, 0.5774, 0.8476]]}, "structure_after_r2scan": {"lattice_angstrom": [[11.531, 0.127, -0.053], [0.127, 11.468, -0.234], [-0.053, -0.234, 11.91]], "sites_fractional": [["B", 0.8702, 0.5698, 0.3965], ["B", 0.4948, 0.2088, 0.6023], ["Mg", 0.209, 0.8391, 0.3306], ["O", 0.6454, 0.3716, 0.4095], ["O", 0.1152, 0.2405, 0.1438], ["B", 0.2585, 0.8686, 0.9831], ["Mg", 0.6651, 0.3169, 0.7212], ["B", 0.4397, 0.7091, 0.6862], ["Mg", 0.5433, 0.9365, 0.4414], ["O", 0.2277, 0.914, 0.6409], ["O", 0.9953, 0.2841, 0.6772], ["B", 0.5947, 0.476, 0.3896], ["O", 0.8336, 0.8246, 0.6254], ["O", 0.2973, 0.4018, 0.649], ["O", 0.5485, 0.442, 0.7127], ["O", 0.1831, 0.3094, 0.5036], ["O", 0.5175, 0.7696, 0.1992], ["O", 0.6901, 0.1801, 0.8164], ["Mg", 0.7373, 0.9154, 0.0326], ["Mg", 0.9314, 0.3291, 0.8241], ["B", 0.9131, 0.7742, 0.9852], ["O", 0.2271, 0.1541, 0.7573], ["Mg", 0.9141, 0.6805, 0.5692], ["O", 0.1519, 0.6767, 0.8293], ["O", 0.7919, 0.0089, 0.8875], ["B", 0.4907, 0.5414, 0.2148], ["Mg", 0.2828, 0.6552, 0.1312], ["O", 0.2908, 0.9256, 0.8883], ["O", 0.6475, 0.7624, 0.0485], ["Mg", 0.1506, 0.9734, 0.7859], ["O", 0.5483, 0.9293, 0.7783], ["Mg", 0.4356, 0.008, 0.1831], ["O", 0.6145, 0.2111, 0.5957], ["B", 0.4541, 0.81, 0.2911], ["Mg", 0.2971, 0.4167, 0.2992], ["Mg", 0.8617, 0.864, 0.7836], ["Mg", 0.1311, 0.1994, 0.6204], ["Mg", 0.8803, 0.0677, 0.2596], ["O", 0.9401, 0.2463, 0.2556], ["O", 0.6882, 0.8681, 0.4886], ["B", 0.0307, 0.9538, 0.3842], ["B", 0.9305, 0.3212, 0.5871], ["O", 0.1128, 0.1048, 0.9115], ["O", 0.9036, 0.4396, 0.5797], ["Mg", 0.0838, 0.5865, 0.9466], ["B", 0.081, 0.7457, 0.7638], ["O", 0.5579, 0.0429, 0.3082], ["O", 0.3333, 0.3399, 0.1277], ["O", 0.1777, 0.9173, 0.0549], ["Mg", 0.4516, 0.8598, 0.8987], ["Mg", 0.3081, 0.6344, 0.8808], ["Mg", 0.1752, 0.089, 0.0709], ["O", 0.4254, 0.7171, 0.7977], ["B", 0.1527, 0.9864, 0.5647], ["Mg", 0.9526, 0.047, 0.9681], ["B", 0.1825, 0.1864, 0.8637], ["O", 0.9754, 0.625, 0.4143], ["B", 0.2597, 0.3917, 0.5395], ["O", 0.9804, 0.0927, 0.124], ["O", 0.7784, 0.6202, 0.4531], ["Mg", 0.3339, 0.3163, 0.7807], ["O", 0.3838, 0.5685, 0.2614], ["O", 0.5857, 0.5083, 0.2767], ["B", 0.0113, 0.1983, 0.1729], ["O", 0.8321, 0.5996, 0.6931], ["O", 0.7606, 0.0155, 0.6194], ["Mg", 0.3866, 0.4427, 0.019], ["O", 0.3362, 0.1272, 0.1227], ["O", 0.0566, 0.0418, 0.6271], ["B", 0.7841, 0.1305, 0.8666], ["B", 0.5305, 0.4886, 0.8204], ["O", 0.989, 0.4418, 0.0827], ["Mg", 0.6361, 0.7014, 0.4824], ["B", 0.91, 0.4814, 0.0078], ["O", 0.4996, 0.5394, 0.1001], ["O", 0.3215, 0.7654, 0.0054], ["O", 0.2383, 0.5356, 0.0107], ["Mg", 0.3828, 0.6296, 0.4301], ["O", 0.0615, 0.9308, 0.2759], ["O", 0.215, 0.2914, 0.9093], ["O", 0.8876, 0.2448, 0.5089], ["O", 0.0639, 0.7129, 0.6532], ["Mg", 0.1205, 0.619, 0.3325], ["O", 0.0335, 0.8518, 0.8079], ["O", 0.3416, 0.2433, 0.2935], ["O", 0.3204, 0.4566, 0.4631], ["O", 0.439, 0.21, 0.5015], ["O", 0.2317, 0.079, 0.5289], ["O", 0.1479, 0.468, 0.2525], ["Mg", 0.3423, 0.0517, 0.6554], ["Mg", 0.622, 0.0721, 0.7065], ["O", 0.7992, 0.5193, 0.0202], ["O", 0.835, 0.7481, 0.8999], ["Mg", 0.209, 0.7475, 0.581], ["Mg", 0.5909, 0.2155, 0.4224], ["Mg", 0.9036, 0.0809, 0.558], ["O", 0.5408, 0.5481, 0.4708], ["O", 0.7267, 0.1528, 0.3311], ["O", 0.446, 0.191, 0.7045], ["Mg", 0.6476, 0.5877, 0.0395], ["Mg", 0.162, 0.3923, 0.0857], ["O", 0.7989, 0.4077, 0.7461], ["O", 0.9943, 0.7021, 0.0284], ["O", 0.5138, 0.9184, 0.0583], ["O", 0.9085, 0.886, 0.0392], ["O", 0.1143, 0.918, 0.4636], ["Mg", 0.9919, 0.4133, 0.243], ["O", 0.2342, 0.7056, 0.4274], ["Mg", 0.4389, 0.4836, 0.5943], ["Mg", 0.8118, 0.3125, 0.371], ["O", 0.9547, 0.4852, 0.8963], ["B", 0.8425, 0.4853, 0.6707], ["B", 0.5249, 0.8893, 0.6724], ["O", 0.6135, 0.546, 0.8792], ["O", 0.3672, 0.8922, 0.2818], ["Mg", 0.2872, 0.1913, 0.4317], ["O", 0.7276, 0.007, 0.185], ["O", 0.493, 0.9733, 0.5965], ["B", 0.6705, 0.0652, 0.2704], ["O", 0.8802, 0.1912, 0.8986], ["B", 0.7615, 0.9012, 0.5742], ["B", 0.3364, 0.234, 0.1787], ["Mg", 0.0579, 0.8293, 0.1342], ["O", 0.42, 0.4628, 0.8636], ["O", 0.8646, 0.4674, 0.333], ["B", 0.557, 0.8164, 0.1014], ["O", 0.9295, 0.0104, 0.4089], ["O", 0.1605, 0.7246, 0.2142], ["O", 0.5299, 0.772, 0.6362], ["O", 0.49, 0.7744, 0.3942], ["O", 0.3705, 0.6484, 0.6131], ["Mg", 0.7918, 0.5778, 0.8529]]}, "run_times": ["r²SCAN and HSE06 on the channel's crystal in our DFT code (4 atoms): 11 s on 16 vCPUs (Intel Xeon).", "melt, quench and vibrations of the glass with PET-MAD, 6 runs (132 atoms): 3,853 to 4,611 s each on 4 vCPUs (AMD EPYC).", "r²SCAN relaxation of the glass in our DFT code, 6 runs (132 atoms): 146 to 517 s each on 16 vCPUs (AMD EPYC, Intel Xeon).", "levels of the glass in our DFT code, once with HSE06 and twice with dielectric-dependent PBE0, 6 runs (132 atoms): 343 to 592 s each on 16 vCPUs (Intel Xeon).", "melt and quench of the insulator on the channel with PET-MAD, 10 runs (320 atoms): 1,095 to 2,687 s each on 16 vCPUs (AMD EPYC, Intel Xeon).", "r²SCAN relaxation of the stack in our DFT code, 10 runs (410 atoms): 378 to 1,210 s each on 16 vCPUs (AMD EPYC, Intel Xeon)."]}